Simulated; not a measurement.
{"formula": "Sc3TaRu4", "space_group": "I4/mmm", "property": "electric field gradients and quadrupole couplings", "method": {"name": "r²SCAN", "program": "dft", "known_error": "In our tests on 74 crystals, 83 quadrupole couplings of various elements lay typically 10% from the measured ones, and within 25% four times in five, though small ones can be far off."}, "notes": ["The gradients are for atoms at rest. Vzz is the tensor's principal value of largest size. A coupling is the size of eQVzz/h, for the isotope's tabulated quadrupole moment Q (Stone, IAEA, INDC(NDS)-0833, 2021). A site's number counts its element's sites in the structure's order.", "Spin–orbit coupling is left out, which can move the gradients at and beside Ta. In our tests it moved some heavy elements' by next to nothing, and Bi's in Bi₂Se₃ by over half."], "caution": "Some of these results are doubtful; see the notes after them.", "values": {"sites": {"Sc1": {"Vzz_1e21_V_per_m2": 0.77, "asymmetry": 0.0, "Vzz_axis": "along c", "isotope": "45Sc", "quadrupole_coupling_size_MHz": 4.11, "highest_NQR_line_MHz": 0.881}, "Sc2": {"Vzz_1e21_V_per_m2": -0.15, "asymmetry": 0.0, "Vzz_axis": "along c", "isotope": "45Sc", "quadrupole_coupling_size_MHz": 0.797, "highest_NQR_line_MHz": 0.171}, "Ta": {"Vzz_1e21_V_per_m2": -1.34, "asymmetry": 0.0, "isotope": "181Ta", "quadrupole_coupling_size_MHz": 103, "highest_NQR_line_MHz": 22.0}, "Ru": {"Vzz_1e21_V_per_m2": -0.57, "asymmetry": 0.39, "isotope": "101Ru", "quadrupole_coupling_size_MHz": 6.35, "highest_NQR_line_MHz": 1.85}}}, "structure": {"cell": {"a": 4.489, "c": 12.741}, "sites": [["Sc", "2a", 0, 0, 0], ["Sc", "4e", 0, 0, 0.2489], ["Ta", "2b", 0, 0, 0.5], ["Ru", "8g", 0, 0.5, 0.1206]], "relaxed_in": "r²SCAN", "starting_structure": "a calculated one from the Alexandria database"}, "ground_state": {"method": "r²SCAN", "program": "dft", "energy_above_hull_meV_per_atom": 0, "magnetic_order": "none"}, "notes_on_the_results": {"notes": ["At Ta and Ru, a coarser mesh of k-points may change the gradient by up to a quarter, or by 0.04 × 10²¹ V/m² where it is small."]}, "run_times": {"this_property": ["r²SCAN single point with electric field gradients (8 atoms, 3,087 k-points): 10 s on 16 vCPUs (AMD EPYC).", "r²SCAN single point with electric field gradients (8 atoms, 1,600 k-points): 18 s on 4 vCPUs (AMD EPYC).", "Together these used 3.9 vCPU-minutes."]}}